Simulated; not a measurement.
{"formula": "RbNdTe4", "space_group": "P4/nbm", "property": "refractive index and optical absorption", "method": {"name": "r²SCAN+rVV10 by independent particles, moved to HSE06's gap, without excitons, local fields, phonons or spin–orbit coupling", "program": "our DFT code"}, "notes": ["Local fields, which are strong in a molecule or a molecular ion, would lower the index most along its bonds, and can halve the birefringence. If p, d or f levels of Te form a band edge, spin–orbit coupling mixes them, which can brighten a weak or forbidden transition, though not one that parity forbids, and can shrink the spread between polarisations. The 4f electrons of Nd are held in the core, so every transition from or to them is missing, and the real crystal can absorb light below these onsets.", "The onsets share the error of HSE06's gap. In our tests on six semiconductors with 4f electrons in the core, HSE06's gap was narrower than the measured one, mostly an edge of absorption, by 0.35 eV on average and by up to 0.6.", "The remaining notes are on the crystal's structure and ground state.", "Nd is calculated as trivalent, with its 4f electrons held in the core, so their moment and levels are left out. Its PAW file is pslibrary's, regenerated with an added f projector that was set by agreement with VASP.", "Without spin–orbit coupling, a narrow gap in r²SCAN+rVV10 of a compound of Sb, Te, Hg or Tl can be too wide as well as too narrow.", "The ground state's values with spin–orbit coupling are our DFT code's without it, plus the changes that VASP finds in r²SCAN, since our DFT code can't add it with our PAW files that hold 4f electrons in the core."], "caution": "Some of these results are doubtful; see the notes after them.", "values": {"refractive_index_at_long_wavelengths": 2.95, "electronic_permittivity": 8.7, "refractive_index_at_589_nm": 4.04, "refractive_index_at_589_nm_by_polarisation": {"across c": 4.57, "along c": 2.69}, "birefringence_at_long_wavelengths": 0.798, "birefringence_at_589_nm": 1.877, "abbe_number": null, "onset_of_direct_absorption_at_1_per_μm_eV": 1.89, "onset_above_band_gap_eV": 1.1, "onset_of_direct_absorption_at_10_per_μm_eV": 2.07, "direct_absorption_at_589_nm_per_μm": 14, "efficiency_of_an_ideal_solar_cell_0.5_μm_thick_by_direct_absorption_percent": 7.8}, "structure": {"origin_choice": 2, "cell": {"a": 6.939, "c": 9.04}, "sites": [["Rb", "2a", 0.25, 0.25, 0], ["Nd", "2b", 0.25, 0.25, 0.5], ["Te", "8m", 0.1076, 0.8924, 0.2904]], "relaxed_in": "r²SCAN+rVV10", "starting_structure": "a measured one from the Crystallography Open Database"}, "ground_state": {"method": "r²SCAN+rVV10", "program": "our DFT code", "energy_above_hull_meV_per_atom": 0, "magnetic_order_without_4f_moments": "none"}, "notes_on_the_results": {"notes": ["Every transition is moved up by 0.37 eV, which makes the least direct gap 1.56 eV, as in HSE06. The band gap in HSE06 is 0.79 eV, and without phonons nothing is absorbed between the two.", "The transition across r²SCAN+rVV10's least direct gap, at Γ, is forbidden or nearly so: its Kane energy 2|p|²/m is under 0.01 eV. The first transition at that point whose mean Kane energy is 1 eV or more lies 0.67 eV higher.", "Direct absorption that is under 1 per μm, but can still matter in a thick piece, begins at the least direct gap of 1.56 eV.", "Some polarisation reaches 1 per μm at 1.87 eV, and at 1.98 eV all of them do, a spread of 0.11 eV. By axis, it is first reached at 1.87 eV across c and 1.98 eV along c.", "Up to 9 eV, the mean ε₂, smoothed, has peaks of 13 at 3.3 eV, 9.1 at 5.4 eV and 7.0 at 6.5 eV.", "Light of 589 nm lies above the direct gap, so the index there is the real part of a complex one, which we haven't tested and which can change fast with the wavelength. The mean index doesn't rise from 656 nm to 486, where it is 3.67 and 3.64, so it has no Abbe number.", "Sunlight (AM1.5G) offers 55.4 mA/cm² above the band gap of 0.79 eV, of which a film 500 nm thick on a mirror, with no reflection at its front, absorbs 17.8 by direct transitions. With only the radiative loss of a perfect absorber with that gap, a film's efficiency would be 7.8%. With so indirect a gap a real film also absorbs with a phonon's help, as silicon does, and could be far more efficient.", "Spin–orbit coupling, which is left out, narrows the least direct gap by an estimated 0.06 eV, and may move the onsets by as much."], "on_the_method": {"known_error": "We have no test with 4f electrons held in the core, and in our tests on 54 other crystals with direct gaps over 1.2 eV, it missed the refractive index measured below the gap by 3% on average."}}, "run_times": {"this_property": ["Our DFT code, HSE06 single point with band energies (12 atoms, 32 k-points, bands at 1 k-point): 1.8 min on 16 vCPUs (AMD EPYC).", "Our DFT code, r²SCAN+rVV10 single point with independent-particle optics, 2 runs (12 atoms, 72 k-points): 45 s (1 k-point for the optics, 31 empty bands) and 8.8 min (84 empty bands) on 4 vCPUs (AMD EPYC).", "Together these used 67 vCPU-minutes."]}}